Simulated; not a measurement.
{"formula": "BaAl2Ge2", "space_group": "Pnma", "property": "optical response and colour of a metal", "method": {"name": "r²SCAN", "program": "dft", "known_error": "In our tests on 21 metals, its reflectance near 633 nm missed the measured one by 4 percentage points in the median, but by 19 to 28 in copper, TiN and AuAl₂, and in an earlier test by 38 in VN."}, "notes": ["The spectrum is that of independent particles, without local fields or spin–orbit coupling. The free electrons' damping isn't calculated, but taken as 0.1 eV. The transitions between bands are smeared by 0.1 eV, and their lifetimes, which would smooth peaks and dips, are left out.", "A reflectance is a flat surface's at normal incidence, and the colour is that of its mirror reflection in daylight. They and ε are means over polarisations. The film is free-standing and has that mean ε, and the sunlight is AM1.5G. The sphere is far smaller than the wavelength, and a value for a range is a mean over photon energy."], "caution": "Some of these results are doubtful; see the notes after them.", "structure": {"cell": {"a": 10.271, "b": 4.272, "c": 10.99}, "sites": [["Ba", "4c", 0.2484, 0.25, 0.1752], ["Al", "4c", 0.0411, 0.25, 0.8833], ["Al", "4c", 0.1003, 0.25, 0.4528], ["Ge", "4c", 0.3527, 0.25, 0.4594], ["Ge", "4c", 0.4769, 0.25, 0.843]], "relaxed_in": "r²SCAN", "starting_structure": "a measured one from the Crystallography Open Database"}, "values": {"unscreened_plasma_energy_of_free_electrons_eV": null, "polarisation_of_plasmon_and_onset": "none, as they are those of the mean ε", "lowest_plasmon_eV": null, "interband_onset_eV": null, "reflectance_percent": {"450 nm": 56, "550 nm": 55, "633 nm": 51, "650 nm": 50}, "permittivity_at_633_nm": {"ε1": 29, "ε2": 16}, "interband_ε2": {"0.5 eV": 3.5, "0.75 eV": 2.7, "1 eV": 3.5, "1.25 eV": 5.1, "1.5 eV": 7.4, "2 eV": 18, "3 eV": 27, "5 eV": 8.0}, "colour_CIELAB": {"L*": 79, "a*": -1, "b*": -2, "C*": 2}, "sunlight_absorbed_by_an_opaque_piece_percent": 52, "daylight_through_a_10_nm_film_percent": 14, "width_of_hyperbolic_range_eV": 0.0, "absorption_of_a_small_sphere_in_water_um2_per_um3": {"400 to 700 nm": 6.6, "700 to 1350 nm": 1.2}, "mean_interband_ε2_from_800_to_2500_nm": 4.2}, "ground_state": {"method": "r²SCAN", "program": "dft", "energy_above_hull_meV_per_atom": 0, "magnetic_order": "none"}, "notes_on_the_results": {"notes": ["In this method it is a semimetal, whose few free carriers depend on how the Fermi level is smeared. Their plasma energy comes out about 0.8 eV (0.7 along a, 1.1 along b and 0.5 along c), which is too rough to count as a value, and the plasmon gets none either.", "Up to 8 eV, the mean ε₂ of the transitions between bands has a local peak of 29 at 2.3 eV. It is already over 1 at 0.3 eV, the lowest energy that is looked at, so no onset is given.", "At 633 nm, depending on the polarisation, it reflects 50% along a, 48% along b and 54% along c, a contrast of 6 points.", "The absorption of a small sphere of it in water has no strong, clear peak between 0.5 and 5 eV, but rises to 59 μm² per μm³ by 5 eV. The sphere's plasmon needs ε₁ near −3.5 and a small ε₂.", "From 2.89 eV to 3.17 eV, ε₁ is negative for one polarisation and positive for another. But to count as hyperbolic it has to be larger in size than ε₂ in both, and no such range is 0.05 eV wide. Within that stretch it comes nearest at 3.01 eV, where ε is −1.2 + 22i along a, 5.0 + 32i along b and −4.2 + 27i along c.", "The remaining notes are on the crystal's structure and ground state.", "The ground state's bands, in r²SCAN, touch or overlap only slightly, and that functional can close a real gap."]}, "run_times": {"this_property": ["r²SCAN single point with independent-particle optics (20 atoms, 126 k-points, 154 empty bands): 32 min on 16 vCPUs (AMD EPYC)."]}}